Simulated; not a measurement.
{"formula": "Zn4V2O9", "space_group": "P2_1", "property": "point defect", "of": {"defect": "Al on Zn's site", "site": ["Zn", "2a", 0.285, 0.7031, 0.3885]}, "method": {"name": "r²SCAN supercell at one k-point, searched from several starting structures in PBEsol, relaxed in VASP, given its energies by single points in our DFT code, corrected for its size, and set against HSE06's band edges", "program": "VASP 6.6.1 for the supercells' structures, with our DFT code for their energies, our DFT code for the band edges and the permittivity, and pydefect 0.10.1 for the correction", "known_error": "Twenty donors' levels were 0.15 eV from measured ones on average, but the seven deeper than 0.1 eV were 0.4 off and the worst 1.4; formation energies were 0.5 eV off for Schottky and Frenkel pairs, nearly all in halides, and a like calculation of neutral oxygen vacancies was 0.8 eV off. All those tests but the oxygen vacancies' had VASP's energies for the supercells, and not our DFT code's. The cells weren't relaxed again in our DFT code, which would usually change the energies only slightly. A capture's relaxation and emission peak are more sensitive to that."}, "notes": ["Only the nearest neighbours are listed, so longer bonds may be left out. In such a compound of V, HSE06's gap may be too wide as well as too narrow, and the levels' depths err with it. The edges' error also passes into the formation energies of charged states, and of those with a shallow or localised carrier.", "The remaining notes are on the crystal's structure and ground state.", "In our tests on thirteen oxides of pentavalent V, the gap in r²SCAN was from 13% narrower than the measured one to 30% wider, and more often wider."], "caution": "Some of these results are doubtful; see the notes after them.", "structure": {"cell": {"a": 9.668, "b": 8.135, "c": 10.326, "beta": 117.27}, "sites": [["Zn", "2a", 0.0635, 0, 0.2366], ["Zn", "2a", 0.0664, 0.3882, 0.2273], ["Zn", "2a", 0.1936, 0.7517, 0.0823], ["Zn", "2a", 0.2518, 0.0068, 0.7402], ["Zn", "2a", 0.2607, 0.3816, 0.7376], ["Zn", "2a", 0.285, 0.7031, 0.3885], ["Zn", "2a", 0.3976, 0.4536, 0.2069], ["Zn", "2a", 0.4403, 0.0301, 0.2824], ["V", "2a", 0.0425, 0.7037, 0.5565], ["V", "2a", 0.144, 0.1748, 0.0035], ["V", "2a", 0.3598, 0.1894, 0.5202], ["V", "2a", 0.4678, 0.6776, 0.9696], ["O", "2a", 0.0115, 0.1824, 0.0794], ["O", "2a", 0.0581, 0.878, 0.6616], ["O", "2a", 0.0796, 0.5307, 0.6683], ["O", "2a", 0.0716, 0.3144, 0.8707], ["O", "2a", 0.131, 0.1964, 0.6013], ["O", "2a", 0.1377, 0.9768, 0.9455], ["O", "2a", 0.1848, 0.718, 0.5096], ["O", "2a", 0.1863, 0.1892, 0.3658], ["O", "2a", 0.2214, 0.5411, 0.2342], ["O", "2a", 0.2591, 0.8911, 0.2555], ["O", "2a", 0.3205, 0.2277, 0.1486], ["O", "2a", 0.3456, 0.195, 0.8852], ["O", "2a", 0.3461, 0.6294, 0.0454], ["O", "2a", 0.3825, 0.3713, 0.6076], ["O", "2a", 0.3972, 0.0253, 0.6404], ["O", "2a", 0.4154, 0.8555, 0.878], ["O", "2a", 0.4482, 0.5263, 0.8454], ["O", "2a", 0.4987, 0.1765, 0.4597]], "relaxed_in": "r²SCAN", "starting_structure": "a measured one from the Crystallography Open Database"}, "values": {"host_band_gap_eV": 3.99, "stable_charges": [1, 0], "further_charges_may_be_stable": true, "transition_levels": [{"charges": "+1/0", "above_valence_band_eV": 3.0, "below_conduction_band_eV": 0.99, "kind": "electron localised at the defect"}], "formation_energy_with_fermi_level_at_valence_band_top_eV": {"+1": -2.18, "0": 0.82}, "formation_energy_with_fermi_level_in_mid_gap_eV": -0.19, "growth_for_these_energies": {"favours_the_defect": "most", "chemical_potentials_from_elements_at_0_K_eV": {"Al": -5.08, "Zn": -0.99}, "in_equilibrium_with": ["the phases into which the crystal would decompose, in its place", "solid Zn₃V₂O₈ from the Materials Project", "solid V₅O₉", "solid ZnAl₂O₄ from the Materials Project"]}, "unpaired_electrons": {"+1": 0, "0": 1}, "capture_of_a_carrier": {"charge_before": 0, "captures": "hole", "zero_phonon_line_eV": 3.0, "relaxation_energy_eV": 0.8, "mean_phonon_energy_meV": 76, "huang_rhys_factor": 10.6, "classical_barrier_to_nonradiative_capture_eV": 1.5, "emission_peak_if_radiative_eV": 2.2, "emission_width_at_300_K_eV": 0.61}}, "ground_state": {"method": "r²SCAN", "program": "our DFT code", "energy_above_hull_meV_per_atom": 8, "magnetic_order": "none"}, "notes_on_the_results": {"notes": ["Charges from +1 to −1 were calculated, in a supercell of 120 atoms whose images lie 10.4 Å apart. There, at one mean-value k-point, away from Γ, VASP relaxed ten defect structures with PBEsol, and then, with r²SCAN, the best at each charge that the defect held. A relaxation stops, often at its first step in the second functional, once it is predicted to gain under 4 meV more in the first or 8 meV in the second, and that gain is counted. One that runs out of steps may have up to 50 meV left. The size correction (after Kumagai and Oba) uses a static permittivity of 10.6 to 14.1 by axis. Of three sites it is on the one that is lowest at a charge of +1, by 0.01 and 0.15 eV in PBEsol. Its other charges were started only there, and on another site its levels may differ. Of the eight sites that Zn has, only three were calculated.", "Aligned by the mean electrostatic potential, HSE06's valence-band top lies 0.80 eV below r²SCAN's, and its conduction-band bottom 0.51 eV above r²SCAN's, whose gap is 2.68 eV with the supercell's settings. Unless it is said below, a deep level stays put while those edges move, so its depth changes by that edge's shift.", "The formation energies and levels are from single points in our DFT code with r²SCAN, at the same k-point, on the structures that VASP relaxed: the perfect cell's and the defect's at charges of +1 and 0, and also as the trapped electron distorts it. The elements' energies are our DFT code's too, as the chemical potentials are. The structures, the spins, the orbitals that decide which states count and the relaxation that follows a capture are VASP's. So are r²SCAN's own gap and band edges above, and the energy by which the perfect crystal traps a carrier, which therefore compares only roughly with the energies here.", "At the level (+1/0) the electron is localised on a single V (one with 5 O neighbours). Its energy is taken from the orbital that it fills, in the distorted cell with that orbital empty, since r²SCAN would spread it out, and moves with the conduction-band bottom from r²SCAN to HSE06. It isn't known whether the defect can turn negative, since no starting structure put a second electron into the first one's distortion.", "At a charge of +1, it has 4 O at 1.75 to 1.81 Å, where Zn had 4 O at 1.90 to 1.99 Å. At a charge of 0 the defect has the localised electron. 78% of its orbital is on one V. The V's 5 bonds to O, of 1.69 to 2.57 Å, change by between −0.24 and +0.10 Å.", "These energies put the crystal 8 meV per atom above its competing phases of other formulas, which is within the functional's error, so it is taken as level with them, which narrows the chemical potentials' range or fixes them.", "At a charge of 0 the defect can capture a hole from the valence-band top, which frees 3.00 eV. The atoms then move, by 2.7 amu^½ Å in mass-weighted distance, and give 0.80 eV to phonons, so the emission peaks at 2.20 eV. Of that relaxation, 0.25 eV is the correction for the cell's size, mostly for the ions' polarisation beyond it. The motion and its forces are only those within the cell. By the forces that set off that motion, the phonons' mean energy is 76 meV, and so the Huang–Rhys factor is 11. That makes the band 0.58 eV wide at half its height in the cold, and 0.61 eV at 300 K. The two states' parabolas cross 1.5 eV up, which is the classical barrier to capture without light. Any error in HSE06's gap passes into these energies. Stiff modes rule the phonons' mean energy, so the Huang–Rhys factor is a lower bound. The hole is taken from its band's edge, though by this method it first traps itself in this crystal, by 0.64 eV, which would lower the zero-phonon line by as much. In our tests in GaN, this method's emission peaks were 0.15 to 0.9 eV too low.", "At a charge of −1 the extra electrons spread widely from each of the search's usual starting structures that settled in PBEsol, whose conduction band lies too low. So four distorted starting structures were relaxed again at a k-point where that band lies 0.06 eV higher. None gave a settled structure with those electrons localised in the gap. A DX centre isn't ruled out.", "By this method an electron also traps itself in the perfect crystal, by 0.64 eV, so no more than the rest of its depth binds it to the defect.", "O₂ is taken as no richer than at 1000 K and 1 bar, and all else is at 0 K. With the Fermi level less than 2.18 eV above the valence-band top its energy is below zero, so it would form until it had pushed the Fermi level back."]}, "run_times": {"this_property": ["Our DFT code, r²SCAN single point, 5 runs: from 45 s (60 atoms, 16 k-points) to 6.8 min (120 atoms, 1 k-point, spin-polarised) on 4 vCPUs (Intel Xeon), summing to 13 min.", "Our DFT code, HSE06 single point with band energies (60 atoms, 20 k-points, bands at 2 k-points): 34 min on 32 vCPUs (AMD EPYC).", "Our DFT code, r²SCAN single point with band energies, 2 runs (60 atoms, 30 k-points): 80 s (bands at 4 k-points) and 2.8 min (bands at 12 k-points) on 4 vCPUs.", "Our DFT code, r²SCAN DFPT Γ-point phonons, permittivity and Born charges with their ground state (60 atoms, 24 k-points, further k-points of its own for the field's response): 14 min on 16 vCPUs (AMD EPYC).", "pydefect, finite-size charge corrections, 17 runs: 2 to 6 s each on 4 vCPUs, summing to 53 s.", "Its runs, timed or not, include those on the perfect crystal, and any on an element, but not those behind its hull of competing phases."]}}